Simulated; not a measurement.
{"formula": "Pd8AuSb2", "space_group": "C2/m", "property": "relaxed structure and formation energy", "method": {"name": "r²SCAN", "program": "dft", "known_error": "On alloys and other crystals with few anions or none in our tests, it missed measured formation enthalpies by 0.05 eV per atom and volumes by 1.5% on average. Its competing phases and elements may have used any of our builds. Put on one zero, their energies agreed within 0.13 meV per atom in nine of ten, but about one magnetic run in fifty ended in another state."}, "notes": ["A learned potential took the relaxation's first steps, and DFT finished it. No distortion of lower symmetry was looked for, except any that an order of spins or orbitals brings, so the crystal may be unstable against one.", "The values with spin–orbit coupling rest on a further run, with no atom moved. All the others leave it out.", "The hull is built from a list of measured and predicted phases of these elements, in the same method. Most of those were relaxed by a learned potential and then loosely by DFT, which in a few left the potential's cell as it was.", "In our tests the cohesive energies of 22 transition metals missed by 0.4 eV per atom on average, and a compound carries its elements' errors in proportion.", "The states at the Fermi level are averaged over about 0.1 eV.", "A label such as Pd1 counts that element's sites, in the structure's order.", "The formation energy is relative to fcc Pd (ferromagnetic in r²SCAN, unlike the real metal; the moments lower that metal by about 10 meV per Pd atom), fcc Au and rhombohedral Sb.", "Our list of phases has no other structure of this formula, so none was compared."], "structure": {"cell": {"a": 14.632, "b": 4.067, "c": 6.518, "beta": 111.1}, "sites": [["Pd", "4i", 0.0909, 0, 0.4597], ["Pd", "4i", 0.1742, 0, 0.9234], ["Pd", "4i", 0.3454, 0, 0.7749], ["Pd", "4i", 0.4641, 0, 0.2625], ["Au", "2a", 0, 0, 0], ["Sb", "4i", 0.2967, 0, 0.3293]], "relaxed_in": "r²SCAN", "before_relaxation": {"source": "a calculated one from the Alexandria database", "space_group": "C2/m", "cell": {"a": 14.633, "b": 4.128, "c": 6.566, "beta": 110.86}, "sites": [["Pd", "4i", 0.0919, 0, 0.4594], ["Pd", "4i", 0.1748, 0, 0.9222], ["Pd", "4i", 0.3463, 0, 0.7785], ["Pd", "4i", 0.4634, 0, 0.2641], ["Au", "2a", 0, 0, 0], ["Sb", "4i", 0.2945, 0, 0.3307]]}}, "values": {"formation_energy_eV_per_atom": -0.301, "energy_above_hull_meV_per_atom": 39, "cohesive_energy_eV_per_atom": 4.06, "band_gap_eV": 0.0, "states_at_fermi_level_per_eV_per_atom": 0.48, "unenhanced_sommerfeld_coefficient_mJ_per_K2_per_mol_of_atoms": 1.12, "density_g_per_cm3": 11.86, "volume_Å3_per_atom": 16.45, "magnetic_order": "none", "formation_energy_with_spin_orbit_eV_per_atom": -0.296, "band_gap_with_spin_orbit_eV": 0.0, "states_at_fermi_level_with_spin_orbit_per_eV_per_atom": 0.48, "dimensions_of_bonding": 3, "is_polar": false, "nearest_neighbours_Å": {"Pd–Sb": 2.61, "Pd–Au": 2.77}, "neighbours": {"Pd1": "3 Sb (2 at 2.67 and 1 at 3.41 Å), 8 Pd at 2.74 to 3.02 Å and 1 Au at 2.81 Å", "Pd2": "3 Sb (1 at 2.61 and 2 at 2.75 Å), 1 Au at 2.77 Å and 8 Pd (3 at 2.82, 4 at 2.91 and 1 at 2.99 Å) [cuboctahedron]", "Pd3": "3 Sb (1 at 2.73 and 2 at 2.81 Å), 7 Pd at 2.88 to 3.02 Å and 2 Au at 3.00 Å [distorted cuboctahedron]", "Pd4": "1 Sb at 2.64 Å, 9 Pd at 2.74 to 3.02 Å and 2 Au at 2.83 Å [cuboctahedron]", "Au": "12 Pd at 2.77 to 3.00 Å [cuboctahedron]", "Sb": "10 Pd (9 at 2.61 to 2.81 and 1 at 3.41 Å)"}, "shortest_distances_of_other_pairs_Å": {"Sb–Sb": 3.62}, "lowest_mixture_of_other_formulas": [{"formula": "Pd5Au2Sb", "space_group": "I4/mmm", "share_of_atoms": 0.364, "formation_energy_eV_per_atom": -0.273, "structure_is_from": "Alexandria"}, {"formula": "Pd20Sb7", "space_group": "R-3", "share_of_atoms": 0.327, "formation_energy_eV_per_atom": -0.439, "structure_is_from": "the Materials Project"}, {"formula": "Pd5Sb", "space_group": "C2/m", "share_of_atoms": 0.309, "formation_energy_eV_per_atom": -0.315, "structure_is_by_analogy": true}], "energy_above_that_mixture_meV_per_atom": 39}, "notes_on_the_results": {"notes": ["No lower state came from starting with parallel spins."]}, "run_times": {"relaxation_and_ground_state": ["The learned potential PET-MAD, first guess at the structure, which DFT may not use (11 atoms): 12 s on 4 vCPUs (AMD EPYC).", "r²SCAN single point, 2 runs (11 atoms): 16 s (200 k-points, light settings) and 18 s (60 k-points, spin-polarised) on 4 vCPUs (AMD EPYC).", "r²SCAN single point, 3 runs (11 atoms): from 7 s (200 k-points, spin-polarised, light settings) to 14 s (512 k-points) on 16 vCPUs (AMD EPYC), summing to 32 s.", "r²SCAN relaxation (11 atoms, 243 k-points, 6 steps): 20 s on 16 vCPUs (Intel Xeon).", "r²SCAN single point with band energies (11 atoms, 240 k-points, bands at 366 k-points): 13 s on 16 vCPUs (AMD EPYC).", "r²SCAN single point with density of states (11 atoms, 135 k-points, 1,080-point k-mesh for the density of states): 13 s on 16 vCPUs (AMD EPYC).", "r²SCAN+SOC single point with density of states (11 atoms, 135 k-points, 1,080-point k-mesh for the density of states): 51 s on 16 vCPUs (AMD EPYC).", "Together these used 37 vCPU-minutes."]}}